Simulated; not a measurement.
{"formula": "Fe2Pd8Bi", "space_group": "C2/m", "property": "relaxed structure and formation energy", "method": {"name": "r²SCAN", "program": "dft", "known_error": "On magnetic metals in our tests, it missed measured formation enthalpies by 0.08 eV per atom and volumes by 2% on average. Its competing phases and elements may have used any of our builds. Put on one zero, their energies agreed within 0.13 meV per atom in nine of ten, but about one magnetic run in fifty ended in another state."}, "notes": ["A learned potential took the relaxation's first steps, and DFT finished it. No distortion of lower symmetry was looked for, except any that an order of spins or orbitals brings, so the crystal may be unstable against one.", "The values with spin–orbit coupling rest on a further run, with no atom moved and the spins started along c. All the others leave it out. In our tests on four compounds of Pb, formation energies lay 0.12 eV per atom below measured enthalpies on average without the coupling, and 0.03 below with it.", "The hull is built from a list of measured and predicted phases of these elements, in the same method. Most of those were relaxed by a learned potential and then loosely by DFT, which in a few left the potential's cell as it was.", "In our tests the cohesive energies of 22 transition metals missed by 0.4 eV per atom on average, and a compound carries its elements' errors in proportion.", "Without spin–orbit coupling, which lowers free atoms of Tl, Pb, Bi and Po, the cohesive energy is too high.", "The states at the Fermi level are averaged over about 0.1 eV.", "A label such as Pd1 counts that element's sites, in the structure's order.", "Our list of phases has no other structure of this formula, so none was compared.", "r²SCAN puts the magnetic metals Cr, Fe and Co too low in energy beside many of their compounds, so one that has been made can seem unstable, most of all where that element is among its competing phases. In our tests, the formation energies of CoSb, Co₂P, Zr₂Co, HfCo₂, FeGe, FeSi and Cr₃Si lay about 0.1 to 0.2 eV per atom above measured ones, but those of Pt's alloys with Cr or Fe (CrPt₃, FePt, FePt₃ and Fe₃Pt) lay about as far below.", "r²SCAN can give a metal moments that are too large, or that the real one lacks, and can choose the wrong order."], "structure": {"cell": {"a": 13.991, "b": 4.032, "c": 6.29, "beta": 106.64}, "sites": [["Fe", "4i", 0.2786, 0, 0.347], ["Pd", "4i", 0.1027, 0, 0.4729], ["Pd", "4i", 0.1831, 0, 0.924], ["Pd", "4i", 0.3437, 0, 0.7735], ["Pd", "4i", 0.4543, 0, 0.274], ["Bi", "2a", 0, 0, 0]], "relaxed_in": "r²SCAN", "before_relaxation": {"source": "a calculated one from the Alexandria database", "space_group": "C2/m", "cell": {"a": 14.205, "b": 4.025, "c": 6.323, "beta": 106}, "sites": [["Fe", "4i", 0.2777, 0, 0.3481], ["Pd", "4i", 0.1025, 0, 0.471], ["Pd", "4i", 0.1837, 0, 0.9204], ["Pd", "4i", 0.3462, 0, 0.7795], ["Pd", "4i", 0.454, 0, 0.2752], ["Bi", "2a", 0, 0, 0]]}}, "values": {"formation_energy_eV_per_atom": -0.17, "energy_above_hull_meV_per_atom": 20, "cohesive_energy_eV_per_atom": 4.21, "band_gap_eV": 0.0, "states_at_fermi_level_per_eV_per_atom": 0.53, "unenhanced_sommerfeld_coefficient_mJ_per_K2_per_mol_of_atoms": 1.25, "density_g_per_cm3": 11.45, "volume_Å3_per_atom": 15.45, "magnetic_order": "ferromagnetic", "kind_of_order_is_decided_in_this_method": true, "net_moment_μB_per_formula_unit": 8.26, "formation_energy_with_spin_orbit_eV_per_atom": -0.149, "band_gap_with_spin_orbit_eV": 0.0, "states_at_fermi_level_with_spin_orbit_per_eV_per_atom": 0.54, "dimensions_of_bonding": 3, "is_polar": false, "nearest_neighbours_Å": {"Fe–Pd": 2.57, "Pd–Bi": 2.74}, "neighbours": {"Fe": "10 Pd at 2.57 to 2.79 Å and 2 Fe at 3.05 Å [cuboctahedron]", "Pd1": "3 Fe (2 at 2.65 and 1 at 2.79 Å), 8 Pd at 2.74 to 2.99 Å and 1 Bi at 2.91 Å", "Pd2": "3 Fe (1 at 2.61 and 2 at 2.79 Å), 8 Pd at 2.68 to 2.87 Å and 1 Bi at 2.74 Å [cuboctahedron]", "Pd3": "3 Fe (1 at 2.57 and 2 at 2.61 Å), 7 Pd at 2.68 to 3.08 Å and 2 Bi at 3.01 Å", "Pd4": "1 Fe at 2.63 Å, 9 Pd at 2.76 to 3.08 Å and 2 Bi at 2.84 Å [cuboctahedron]", "Bi": "12 Pd at 2.74 to 3.01 Å [cuboctahedron]"}, "shortest_distances_of_other_pairs_Å": {"Fe–Bi": 3.88}, "lowest_mixture_of_other_formulas": [{"formula": "Fe2Pd7", "space_group": "Fmmm", "share_of_atoms": 0.409, "formation_energy_eV_per_atom": -0.157, "structure_is_by_analogy": true}, {"formula": "Pd5Bi2", "space_group": "C2/m", "share_of_atoms": 0.318, "formation_energy_eV_per_atom": -0.256, "structure_is_from": "the Materials Project"}, {"formula": "FePd2", "space_group": "I4/mmm", "share_of_atoms": 0.273, "formation_energy_eV_per_atom": -0.161, "structure_is_from": "Alexandria"}], "energy_above_that_mixture_meV_per_atom": 20}, "notes_on_the_results": {"notes": ["The formation energy is relative to ferromagnetic bcc Fe, fcc Pd (ferromagnetic in r²SCAN, unlike the real metal; the moments lower that metal by about 10 meV per Pd atom) and rhombohedral Bi."]}, "run_times": {"relaxation_and_ground_state": ["The learned potential PET-OMat, first guess at the structure, which DFT may not use (11 atoms): 12 s on 4 vCPUs (Intel Xeon).", "r²SCAN single point, 2 runs (11 atoms): 24 s (72 k-points, spin-polarised) and 36 s (315 k-points, light settings) on 4 vCPUs (Intel Xeon).", "r²SCAN single point, 20 runs (spin-polarised): from 15 s (11 atoms, 288 k-points, light settings) to 2.4 min (44 atoms, 144 k-points) on 16 vCPUs (Intel Xeon), summing to 14 min.", "r²SCAN relaxation, 3 runs (spin-polarised): from 41 s (11 atoms, 243 k-points, 5 steps) to 5.1 min (44 atoms, 144 k-points, 4 steps) on 16 vCPUs (Intel Xeon), summing to 7.9 min.", "r²SCAN single point with band energies (11 atoms, 576 k-points, bands at 348 k-points, spin-polarised): 86 s on 16 vCPUs (Intel Xeon).", "r²SCAN single point with density of states (11 atoms, 135 k-points, 1,080-point k-mesh for the density of states, spin-polarised): 26 s on 16 vCPUs (Intel Xeon).", "r²SCAN+SOC single point with density of states (11 atoms, 135 k-points, 1,080-point k-mesh for the density of states): 2.9 min on 16 vCPUs (Intel Xeon).", "Together these used 7.2 vCPU-hours."]}}